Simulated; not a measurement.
{"formula": "Zn2WMoN4", "space_group": "P-6m2", "property": "infrared spectrum", "method": {"name": "r²SCAN, from the harmonic vibrations at Γ and the Born charges", "program": "dft", "known_error": "In our tests of r²SCAN on 200 measured infrared and Raman lines of 41 crystals, half of the frequencies were within 1.6% and nine in ten within 7%, soft ones worst, but no intensity was compared with a measurement."}, "notes": ["By symmetry, the optical modes are 3A1′ + 3E″, seen in Raman spectra alone; 4A2″, seen in infrared spectra alone; and 4E′, seen in both Raman and infrared spectra.", "Only a few kinds of bond are examined in naming a mode's motion, so it may also stretch others.", "The lines are at their harmonic, transverse frequencies. Stability away from Γ wasn't calculated. Intensities are areas, averaged over directions and for a mole of the formula as it's written. A relative one has the largest as 100, and is null where symmetry forbids the line. Brackets give the direction of the field that is absorbed. Only the main shares of the kinetic energy are given.", "The values leave out spin–orbit coupling."], "caution": "The crystal's structure or ground state is in some doubt; see the notes after the results.", "values": {"infrared_active_lines": 8, "strongest_line_cm-1": 524, "its_intensity_km_per_mol": 1725, "total_intensity_km_per_mol": 4770, "highest_polar_longitudinal_frequency_cm-1": 737, "lines": [{"frequency_cm-1": 61, "symmetry": "E′ (⊥ c)", "relative_intensity": 1, "raman_active": true, "kinetic_energy": "W 44%, Mo 32%, N 16%"}, {"frequency_cm-1": 79, "symmetry": "E″", "relative_intensity": null, "raman_active": true, "kinetic_energy": "Zn 100%"}, {"frequency_cm-1": 97, "symmetry": "E′ (⊥ c)", "relative_intensity": 29, "raman_active": true, "kinetic_energy": "Zn 64%, Mo 26%"}, {"frequency_cm-1": 172, "symmetry": "A2″ (∥ c)", "relative_intensity": 0, "raman_active": false, "kinetic_energy": "W 46%, Mo 36%"}, {"frequency_cm-1": 235, "symmetry": "A2″ (∥ c)", "relative_intensity": 34, "raman_active": false, "kinetic_energy": "Zn 65%, Mo 23%"}, {"frequency_cm-1": 246, "symmetry": "A1′", "relative_intensity": null, "raman_active": true, "kinetic_energy": "Zn 98%"}, {"frequency_cm-1": 472, "symmetry": "E″", "relative_intensity": null, "raman_active": true, "kinetic_energy": "N 100%", "motion": "stretches Mo–N"}, {"frequency_cm-1": 486, "symmetry": "E″", "relative_intensity": null, "raman_active": true, "kinetic_energy": "N 100%", "motion": "stretches W–N"}, {"frequency_cm-1": 501, "symmetry": "E′ (⊥ c)", "relative_intensity": 40, "raman_active": true, "kinetic_energy": "N 87%", "motion": "stretches W–N"}, {"frequency_cm-1": 524, "symmetry": "E′ (⊥ c)", "relative_intensity": 100, "raman_active": true, "kinetic_energy": "N 79%, Mo 20%", "motion": "stretches Mo–N"}, {"frequency_cm-1": 648, "symmetry": "A2″ (∥ c)", "relative_intensity": 71, "raman_active": false, "kinetic_energy": "N 82%", "motion": "stretches W–N and Mo–N"}, {"frequency_cm-1": 722, "symmetry": "A1′", "relative_intensity": null, "raman_active": true, "kinetic_energy": "N 99%", "motion": "stretches Mo–N"}, {"frequency_cm-1": 736, "symmetry": "A2″ (∥ c)", "relative_intensity": 0, "raman_active": false, "kinetic_energy": "N 87%", "motion": "stretches Mo–N and W–N"}, {"frequency_cm-1": 741, "symmetry": "A1′", "relative_intensity": null, "raman_active": true, "kinetic_energy": "N 100%", "motion": "stretches W–N"}]}, "structure": {"cell": {"a": 2.904, "c": 10.731}, "sites": [["Zn", "2g", 0, 0, 0.2511], ["W", "1c", "1/3", "2/3", 0], ["Mo", "1f", "2/3", "1/3", 0.5], ["N", "2h", "1/3", "2/3", 0.3797], ["N", "2i", "2/3", "1/3", 0.1209]], "relaxed_in": "r²SCAN", "starting_structure": "a calculated one from the Open Quantum Materials Database"}, "ground_state": {"method": "r²SCAN", "program": "dft", "energy_above_hull_meV_per_atom": 51, "magnetic_order": "none"}, "notes_on_the_results": {"notes": ["The Born charges, as means over directions and each element's atoms, are 2.94 for Zn, 1.55 for W, 1.20 for Mo and −2.15 for N. A line's dipole needn't follow from the mean Born charges, since their principal values run from 2.57 to 3.67 for Zn, from 1.02 to 1.81 for W and from 0.67 to 1.46 for Mo.", "The remaining notes are on the crystal's structure and ground state.", "In r²SCAN, a gap as narrow as this crystal's is often half the real one, or less."]}, "run_times": {"this_property": ["r²SCAN DFPT Γ-point phonons, permittivity and Born charges with their ground state (8 atoms, 243 k-points, further k-points of its own for the field's response): 23 s on 16 vCPUs (Intel Xeon)."]}}